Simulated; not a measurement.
{"material": "amorphous SiO₂/largely crystalline HfO₂ with an oxide layer of 75% La and 25% Ga", "family": "dipole layers between amorphous silica and largely crystalline hafnia", "design": {"dopant": "La", "codopant": "Ga", "share": 25}, "added_cations_1e14_per_cm2": {"Ga": 1.81, "La": 5.44}, "method": "Learned potentials made this structure. NEP89 quenched the two films, and PET-MAD relaxed them, and then, with every mass set to 25 u, melted the middle of the stack at 5000 K, held it at 3200 K for 4.5 ps, cooled it to 1400 K in 9 ps and then to 100 K, and relaxed it. r²SCAN at 500 eV (PAW, Γ point, dipole correction) then relaxed it for up to 12 steps, towards 0.12 eV/Å. Atoms tagged 0 stayed where the potentials put them, and those tagged 2 moved as one body. The undoped stacks' and crystalline oxides' values were calculated beforehand in the DFT code, with the same PAW files. A threshold shift is the vacuum step of a blank, which is the same stack with a layer of HfO₂, less this stack's.", "check_against_measurements": "This method missed its check: for six elements, differences between mean shifts were 0.32 V off, where 0.25 was allowed and predicting no change gives 0.44. That supports a large change's direction, and not its size. The other quantities are unchecked. No measured shift was compared for Ga.", "limits": "There is no silicon channel, gate metal or fixed charge, and the layer was put at the interface by hand. The potentials have no explicit long-range electrostatics. PET-MAD's energies favour large dipoles more than r²SCAN's do, so it probably exaggerates differences between layers. The slab's free faces can set its gap. The melt's height is fixed by an assumed volume for each oxide, which the added thickness mostly repeats.", "note": "This is one small glass. Its step scatters from glass to glass by 0.6 to 1.2 V, depending on the layer, so only the mean of many is a prediction. A state's shares are as the DFT code divides it among the atoms, and another division would give other shares.", "zero_of_the_shifts": "The blank only adds HfO₂ to HfO₂, which should shift nothing, yet its vacuum step lies 0.26 ± 0.05 V from that of the stack with no layer, for an unknown cause. So the zero of these shifts is unsure by about that much, and those from the blank were mostly more negative than the measured ones.", "threshold_shift_of_all_cells_V": {"mean": -0.557, "standard_error": 0.062, "cells": 128, "mean_from_the_stack_with_no_layer": -0.292}, "r2SCAN": {"vacuum_step_hafnia_less_silica_eV": -0.909, "slab_gap_eV": 4.375, "highest_filled_state_shares": {"O": 0.96, "Si": 0.0, "Hf": 0.04, "La": 0.0, "Ga": 0.0}, "lowest_empty_state_shares": {"O": 0.48, "Si": 0.04, "Hf": 0.05, "La": 0.39, "Ga": 0.04}, "threshold_shift_V": -0.067, "largest_force_left_eV_per_angstrom": 0.093, "dopants": {"Ga": {"effective_coordination_number": 3.97, "oxygen_bond_angstrom": 1.844, "share_of_its_oxygens_on_Si": 0.5, "share_of_its_oxygens_on_Hf": 0.12}, "La": {"effective_coordination_number": 4.83, "oxygen_bond_angstrom": 2.384, "share_of_its_oxygens_on_Si": 0.59, "share_of_its_oxygens_on_Hf": 0.36}}, "Si_O_Si_bridges": 39, "oxygens_on_one_Si": 18, "O_O_bonds": 0}, "structure_from_the_learned_potentials": {"cell_angstrom": [10.5, 10.5, 29.0], "elements": "O O O O O O Si O Si Si Si O O O O O Si Si Si O O O O O O Si Si Si O O O Si O O O O Si O O O O Si O O O O Si Si O O Si Si O O Si O O O O O Si Si Si Si O O O Si O O O Si O O Hf O O Hf O Hf O O O Hf O Hf O O O O Hf O Hf Hf Hf Hf O O O O O O Hf O O O Hf O Hf O O O O Hf O O Hf Hf O O O Hf O O Hf O Hf O O O Hf Hf O O O Hf Hf O O O O Hf O O La O O O La La O O Ga La O O O O O La O O La Ga", "tags": "10111001101101000101001001100010000101111001000010001111001111100101010121112212222122111221211121121122211112112222121221122112211122122111222111111111111111111111", "positions_angstrom": [[7.94, 2.673, 9.657], [5.072, 6.774, 6.343], [3.32, 7.583, 9.753], [8.472, 4.186, 11.65], [3.174, 5.102, 10.685], [7.881, 7.636, 6.006], [1.552, 8.604, 6.349], [7.692, 7.894, 10.511], [3.909, 6.108, 9.596], [4.148, 9.952, 6.181], [7.699, 9.484, 10.896], [0.908, 4.414, 11.958], [2.979, 3.093, 6.251], [2.372, 0.135, 15.787], [3.766, 5.393, 8.073], [9.77, 1.144, 8.438], [4.413, 2.364, 6.482], [5.563, 9.55, 13.229], [8.202, 1.289, 8.842], [6.37, 2.905, 12.615], [1.189, 4.68, 7.832], [5.832, 3.13, 6.174], [0.369, 1.46, 11.902], [2.469, 7.542, 7.213], [9.342, 5.638, 5.285], [1.725, 5.636, 11.324], [3.756, 10.26, 16.546], [9.357, 4.074, 5.732], [6.7, 7.83, 8.198], [0.802, 9.751, 7.212], [0.942, 6.359, 10.017], [0.252, 5.694, 8.693], [4.373, 0.968, 5.634], [9.897, 6.681, 7.693], [2.63, 5.498, 5.75], [5.452, 6.32, 10.064], [3.447, 0.871, 8.635], [9.179, 4.383, 15.91], [0.622, 10.059, 9.96], [7.631, 5.455, 9.426], [1.949, 6.772, 12.482], [7.42, 2.819, 6.454], [1.883, 1.278, 8.452], [8.511, 6.914, 15.285], [0.444, 3.66, 5.644], [4.423, 2.023, 8.07], [1.805, 4.212, 6.376], [0.62, 0.262, 8.452], [6.402, 9.72, 11.802], [3.784, 10.035, 7.774], [9.432, 7.019, 6.153], [6.34, 7.835, 6.62], [4.407, 0.174, 13.037], [9.902, 4.504, 9.428], [6.871, 6.868, 9.526], [6.279, 7.068, 17.982], [8.34, 2.939, 5.046], [7.462, 1.465, 7.387], [6.597, 9.616, 14.442], [3.692, 0.587, 10.204], [7.723, 3.64, 12.996], [8.467, 4.188, 10.028], [7.943, 5.401, 15.409], [3.541, 6.37, 6.798], [8.438, 3.956, 7.13], [7.637, 10.492, 9.615], [2.795, 9.296, 5.476], [9.598, 2.891, 15.277], [5.598, 9.187, 6.056], [0.976, 9.421, 12.468], [0.24, 7.899, 5.609], [0.128, 10.423, 11.519], [7.701, 3.118, 21.936], [3.591, 1.32, 20.264], [2.367, 6.481, 19.812], [3.8, 6.621, 18.335], [7.701, 10.119, 21.937], [3.862, 1.364, 22.433], [0.79, 3.235, 18.087], [1.197, 6.614, 23.528], [7.745, 1.366, 23.893], [10.229, 6.616, 22.134], [10.228, 3.115, 22.136], [5.278, 5.106, 17.752], [2.492, 4.864, 23.904], [1.198, 3.114, 23.529], [0.898, 6.581, 18.315], [1.012, 4.814, 20.094], [8.867, 1.324, 20.205], [7.744, 4.866, 23.891], [6.452, 3.113, 23.523], [3.6, 8.401, 20.242], [9.115, 4.865, 22.421], [2.223, 3.127, 19.768], [10.118, 4.895, 18.663], [7.489, 10.176, 19.833], [0.051, 1.364, 23.949], [1.052, 1.269, 19.699], [8.87, 10.018, 18.272], [5.305, 1.363, 23.954], [8.665, 2.678, 13.949], [5.984, 3.145, 18.188], [1.198, 10.113, 23.529], [0.05, 4.865, 23.95], [2.451, 6.617, 21.947], [3.925, 4.902, 16.145], [7.337, 3.257, 19.821], [8.817, 4.945, 20.289], [4.913, 1.48, 18.59], [10.227, 10.114, 22.138], [3.499, 4.792, 20.276], [8.788, 3.217, 18.461], [4.976, 10.114, 22.141], [6.451, 6.613, 23.522], [2.492, 1.367, 23.906], [5.304, 8.363, 23.954], [4.905, 8.393, 18.638], [9.115, 1.364, 22.421], [9.601, 1.702, 16.369], [2.45, 3.118, 21.946], [7.702, 6.618, 21.936], [7.461, 6.709, 19.792], [0.912, 9.674, 17.924], [2.492, 8.366, 23.903], [3.864, 8.364, 22.432], [8.857, 8.397, 20.31], [10.21, 8.247, 18.79], [5.304, 4.864, 23.954], [7.744, 8.365, 23.891], [6.121, 10.122, 18.229], [2.183, 10.098, 19.832], [9.939, 1.533, 18.397], [0.05, 8.363, 23.951], [4.976, 3.114, 22.141], [6.32, 8.414, 20.133], [6.452, 10.113, 23.523], [9.115, 8.364, 22.421], [8.9, 6.672, 18.326], [1.099, 8.38, 20.19], [6.305, 5.06, 19.693], [4.976, 6.613, 22.14], [3.862, 4.864, 22.433], [2.45, 10.12, 21.947], [1.609, 7.849, 15.259], [4.449, 2.164, 11.875], [6.666, 5.174, 16.348], [4.686, 8.149, 13.198], [2.887, 2.767, 13.391], [7.656, 8.976, 16.24], [2.824, 2.852, 15.839], [6.35, 1.431, 20.052], [0.617, 3.034, 14.684], [0.989, 9.449, 16.064], [3.629, 6.939, 14.929], [3.422, 2.884, 18.188], [4.602, 1.132, 16.471], [9.838, 9.309, 15.325], [4.414, 8.785, 16.356], [7.52, 4.987, 13.89], [3.087, 8.97, 11.431], [3.524, 10.161, 18.231], [9.085, 9.828, 11.691], [10.373, 7.7, 13.721], [1.112, 2.85, 12.864]]}, "structure_after_r2SCAN": {"cell_angstrom": [10.5, 10.5, 29.0], "elements": "O O O O O O Si O Si Si Si O O O O O Si Si Si O O O O O O Si Si Si O O O Si O O O O Si O O O O Si O O O O Si Si O O Si Si O O Si O O O O O Si Si Si Si O O O Si O O O Si O O Hf O O Hf O Hf O O O Hf O Hf O O O O Hf O Hf Hf Hf Hf O O O O O O Hf O O O Hf O Hf O O O O Hf O O Hf Hf O O O Hf O O Hf O Hf O O O Hf Hf O O O Hf Hf O O O O Hf O O La O O O La La O O Ga La O O O O O La O O La Ga", "tags": "10111001101101000101001001100010000101111001000010001111001111100101010121112212222122111221211121121122211112112222121221122112211122122111222111111111111111111111", "positions_angstrom": [[7.94, 2.677, 9.635], [5.072, 6.774, 6.343], [3.376, 7.602, 9.713], [8.414, 4.314, 11.545], [3.128, 5.137, 10.669], [7.881, 7.636, 6.006], [1.552, 8.604, 6.349], [7.665, 7.856, 10.508], [3.92, 6.117, 9.59], [4.148, 9.952, 6.181], [7.655, 9.46, 10.828], [0.782, 4.57, 11.859], [2.979, 3.093, 6.251], [2.148, 0.37, 15.406], [3.766, 5.393, 8.073], [9.77, 1.144, 8.438], [4.413, 2.364, 6.482], [5.469, 9.692, 13.045], [8.202, 1.289, 8.842], [6.171, 3.133, 12.31], [1.189, 4.68, 7.832], [5.832, 3.13, 6.174], [0.107, 1.564, 11.707], [2.469, 7.542, 7.213], [9.342, 5.638, 5.285], [1.688, 5.737, 11.276], [3.545, 10.533, 16.157], [9.357, 4.074, 5.732], [6.7, 7.83, 8.198], [0.802, 9.751, 7.212], [0.935, 6.446, 9.958], [0.252, 5.694, 8.693], [4.373, 0.968, 5.634], [9.897, 6.681, 7.693], [2.63, 5.498, 5.75], [5.467, 6.243, 10.059], [3.447, 0.871, 8.635], [8.963, 4.609, 15.656], [0.605, 10.044, 9.947], [7.632, 5.455, 9.271], [1.927, 6.882, 12.416], [7.42, 2.819, 6.454], [1.883, 1.278, 8.452], [8.283, 7.106, 14.98], [0.444, 3.66, 5.644], [4.423, 2.023, 8.07], [1.805, 4.212, 6.376], [0.62, 0.262, 8.452], [6.312, 9.776, 11.62], [3.784, 10.035, 7.774], [9.432, 7.019, 6.153], [6.34, 7.835, 6.62], [4.29, 0.28, 12.859], [9.914, 4.503, 9.412], [6.858, 6.842, 9.501], [6.016, 7.339, 17.613], [8.34, 2.939, 5.046], [7.462, 1.465, 7.387], [6.514, 9.897, 14.214], [3.674, 0.594, 10.183], [7.507, 3.815, 12.796], [8.448, 4.211, 9.939], [7.712, 5.605, 15.143], [3.541, 6.37, 6.798], [8.438, 3.956, 7.13], [7.671, 10.45, 9.543], [2.795, 9.296, 5.476], [9.34, 3.093, 15.04], [5.598, 9.187, 6.056], [0.934, 9.606, 12.469], [0.24, 7.899, 5.609], [0.036, 10.482, 11.465], [7.406, 3.4, 21.549], [3.331, 1.578, 19.884], [2.092, 6.77, 19.42], [3.533, 6.896, 17.942], [7.406, 10.401, 21.55], [3.567, 1.647, 22.047], [0.566, 3.499, 17.698], [0.902, 6.896, 23.142], [7.45, 1.649, 23.507], [9.934, 6.898, 21.748], [9.933, 3.397, 21.75], [5.009, 5.335, 17.436], [2.197, 5.146, 23.518], [0.902, 3.396, 23.142], [0.641, 6.873, 17.93], [0.741, 5.099, 19.691], [8.59, 1.593, 19.851], [7.449, 5.148, 23.505], [6.157, 3.395, 23.136], [3.322, 8.687, 19.849], [8.82, 5.147, 22.034], [1.952, 3.415, 19.398], [9.851, 5.168, 18.261], [7.212, 10.445, 19.469], [-0.244, 1.646, 23.562], [0.801, 1.568, 19.384], [8.623, 10.281, 17.944], [5.01, 1.645, 23.568], [8.353, 2.823, 13.782], [5.756, 3.396, 17.834], [0.903, 10.395, 23.142], [-0.245, 5.147, 23.564], [2.156, 6.9, 21.561], [3.702, 5.105, 15.809], [7.086, 3.523, 19.444], [8.548, 5.238, 19.892], [4.67, 1.745, 18.234], [9.932, 10.396, 21.751], [3.23, 5.087, 19.894], [8.563, 3.467, 18.118], [4.68, 10.396, 21.755], [6.156, 6.895, 23.136], [2.197, 1.649, 23.519], [5.009, 8.645, 23.567], [4.638, 8.664, 18.264], [8.82, 1.646, 22.035], [9.363, 1.887, 16.092], [2.155, 3.401, 21.559], [7.407, 6.9, 21.549], [7.196, 6.981, 19.404], [0.662, 10.026, 17.616], [2.197, 8.648, 23.516], [3.569, 8.646, 22.045], [8.582, 8.656, 19.928], [9.959, 8.536, 18.43], [5.009, 5.146, 23.567], [7.449, 8.648, 23.504], [5.869, 10.391, 17.872], [1.929, 10.382, 19.447], [9.704, 1.765, 18.088], [-0.245, 8.645, 23.564], [4.68, 3.396, 21.755], [6.041, 8.682, 19.761], [6.157, 10.395, 23.137], [8.82, 8.646, 22.034], [8.64, 6.965, 17.932], [0.827, 8.659, 19.826], [6.042, 5.329, 19.335], [4.681, 6.895, 21.753], [3.567, 5.146, 22.046], [2.155, 10.402, 21.56], [1.37, 8.052, 15.082], [4.24, 2.314, 11.742], [6.452, 5.392, 16.09], [4.64, 8.271, 13.038], [2.629, 2.843, 13.194], [7.426, 9.149, 16.018], [2.506, 3.096, 15.6], [6.087, 1.697, 19.696], [0.336, 3.254, 14.42], [0.779, 9.704, 15.762], [3.388, 7.128, 14.689], [3.213, 3.195, 17.868], [4.355, 1.425, 16.11], [9.609, 9.474, 15.11], [4.221, 9.068, 15.991], [7.268, 5.174, 13.643], [2.998, 9.054, 11.352], [3.272, 10.438, 17.836], [9.039, 9.767, 11.653], [10.146, 7.854, 13.55], [0.87, 2.949, 12.653]]}, "run_times": ["melt and quench of 2 cells with the learned potential PET-MAD, 64 runs (164 atoms): 2,234 to 7,259 s each on 4 vCPUs (AMD EPYC, Intel Xeon).", "r²SCAN relaxation, 128 runs (164 atoms): 120 to 1,363 s each on 16 vCPUs (AMD EPYC, Intel Xeon).", "HSE06 single point, 4 runs (164 atoms): 431 to 812 s each on 16 vCPUs (AMD EPYC, Intel Xeon)."]}